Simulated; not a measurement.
{"material": "amorphous Si₈₁La₁₀B₉ oxynitride with 77% N", "family": "silicate glasses and oxynitrides", "design": {"base": "Si", "second": "La", "second_percent": 10, "third": "B", "third_percent": 9, "fourth": null, "fourth_percent": 0, "nitrogen": 77}, "nominal_atomic_percent": {"B": 3.79, "La": 4.21, "N": 44.59, "O": 13.32, "Si": 34.1}, "method": "One cell of this glass, which learned potentials quenched from the melt and DFT then relaxed. One cell's values scatter about the glass's. Springs kept the hot anions from pairing. So fast a quench leaves more disorder than a real glass has, and the composition may really crystallise or unmix. VASP then calculated the cells in r²SCAN+rVV10 at one k-point, without spin. A cell counts as relaxed if no force is over 0.15 eV/Å. A learned potential proposes how the ions follow a strain or a field, and directions in which it slides are pinned. That can leave one cell's modulus a fifth too high. The moduli are Voigt's averages, an upper bound. Neighbours are counted within 1.32 times the cation's usual distance to its three nearest anions, and their means are over the cations. The mean bond length averages each kind of bond's median. The formation energy is from the elements' crystals and molecules, whose runs had their own cutoff and k-meshes, with no correction. The electrons' responses are plain r²SCAN's. The spectrum is of independent electrons on a finer mesh, with the empty bands raised by HSE06's shift. Tauc's line is fitted where α is 30,000 to 200,000 per cm, and no gap is given where it ends well below the cells' lowest transitions. The index is at 633 nm, from ε∞ in a finite field, with that spectrum's dispersion.", "check_against_measurements": {"summary": "Against measurements on dense films and bulk glasses of oxides and oxynitrides, this method's mean error, and its root-mean-square error in a change, were: density 1% low and 5% (45 cases); Young's modulus 18% low and 21% (29 cases); index 1% high and 3% (34 cases); dielectric constant κ 3% low and 37% (76 cases); Tauc gap 13% low and 23% (31 cases, and 1 with no value). Over amorphous materials of all sorts, they were 1% high and 2% for 50 bond lengths, and 1% high and 13% for 53 coordination numbers. No formation energy or thermal conductivity was compared.", "properties": {"density": {"bar": "met", "least_change_taken_as_resolved": "12%"}, "Young's modulus": {"bar": "missed, with an error in a change of 21% (23% among films), against a bar of 11% and 64% for predicting no change", "least_change_taken_as_resolved": "26%"}, "refractive index": {"bar": "missed, with an error in a change of 4.1% among films, against a bar of 3.5% and 19% for predicting no change", "least_change_taken_as_resolved": "7%"}, "dielectric constant κ": {"bar": "missed, with an error in a change of 37% (45% among films), against a bar of 15% and 90% for predicting no change", "least_change_taken_as_resolved": "45%"}, "Tauc gap": {"bar": "missed, with an error in a change of 23%, against a bar of 9% and 39% for predicting no change", "least_change_taken_as_resolved": "26%"}, "mean bond length": {"bar": "missed, with an error in a change of 2.7% among films, against a bar of 2% and 22% for predicting no change", "least_change_taken_as_resolved": "4%"}, "mean coordination number": {"bar": "missed, with an error in a change of 13% (15% among films), against a bar of 10% and 69% for predicting no change", "least_change_taken_as_resolved": "17%"}}}, "atoms_in_the_cell": {"B": 4, "La": 4, "N": 46, "O": 13, "Si": 35}, "density_g_per_cm3": 3.213, "youngs_modulus_gpa": 152.015, "mean_coordination": 4.116, "mean_bond_length_angstrom": 1.821, "formation_energy_ev_per_atom": -1.477, "bulk_modulus_gpa": 119.699, "shear_modulus_gpa": 58.997, "failures": [], "structure_from_the_learned_potential": {"cubic_cell_side_angstrom": 10.797, "positions_angstrom": {"B": [[2.373, 1.573, 5.474], [5.107, 8.236, 8.0], [7.869, 1.261, 0.748], [4.186, 3.884, 2.422]], "La": [[4.72, 0.812, 0.806], [1.965, 9.263, 7.096], [8.969, 2.787, 6.737], [1.395, 2.44, 1.794]], "N": [[4.894, 3.322, 7.492], [0.511, 5.286, 9.01], [7.394, 0.367, 10.445], [4.659, 4.123, 3.805], [0.517, 7.048, 6.684], [7.965, 6.981, 10.058], [5.004, 6.917, 4.164], [3.694, 10.103, 2.447], [8.759, 8.857, 7.052], [6.194, 8.733, 8.922], [4.645, 5.525, 6.428], [6.793, 0.0, 7.176], [7.269, 2.316, 8.66], [2.196, 5.94, 4.651], [0.259, 0.396, 0.75], [2.812, 7.439, 2.364], [10.571, 6.918, 3.626], [6.744, 4.512, 5.341], [8.343, 2.613, 3.667], [5.05, 1.059, 9.244], [3.867, 4.841, 1.315], [6.749, 5.194, 8.256], [3.776, 5.146, 9.229], [8.891, 4.363, 9.62], [1.213, 0.015, 8.828], [8.188, 0.137, 4.912], [5.122, 6.71, 10.58], [5.845, 3.616, 10.374], [3.351, 8.662, 4.92], [7.883, 0.393, 1.947], [2.225, 4.516, 7.066], [2.458, 2.883, 4.801], [3.904, 2.47, 2.372], [10.552, 7.867, 9.172], [3.739, 7.969, 8.333], [5.794, 8.188, 6.71], [10.712, 9.348, 5.23], [8.169, 2.643, 0.744], [0.18, 4.701, 5.705], [5.837, 1.863, 4.629], [3.352, 0.792, 4.779], [9.954, 0.695, 6.908], [2.279, 6.771, 10.626], [5.56, 9.905, 4.632], [10.772, 2.726, 8.283], [10.455, 6.796, 0.656]], "O": [[9.08, 9.21, 0.277], [6.582, 8.766, 0.831], [1.04, 9.373, 2.696], [1.719, 1.154, 6.581], [9.525, 9.295, 2.706], [10.276, 0.873, 3.177], [6.879, 4.185, 2.609], [2.58, 1.271, 0.122], [9.058, 6.216, 7.602], [0.347, 3.431, 0.182], [2.264, 9.463, 0.288], [9.524, 4.708, 2.236], [1.292, 5.253, 2.005]], "Si": [[0.518, 6.296, 5.059], [7.587, 3.341, 10.036], [8.628, 0.937, 3.463], [3.669, 6.844, 9.57], [0.512, 1.184, 7.82], [3.781, 4.639, 7.627], [2.621, 6.056, 1.373], [10.59, 10.441, 2.094], [9.877, 7.618, 7.567], [4.104, 2.33, 4.13], [9.436, 10.185, 6.003], [2.551, 9.073, 1.847], [5.479, 2.645, 8.9], [3.26, 7.159, 4.006], [8.139, 5.717, 8.867], [1.943, 4.356, 5.403], [6.66, 0.67, 8.831], [0.766, 5.314, 7.342], [10.572, 3.809, 9.551], [0.694, 6.636, 10.032], [7.721, 9.908, 0.78], [6.507, 0.351, 5.372], [4.823, 4.966, 10.615], [6.428, 7.74, 10.313], [8.345, 3.585, 2.216], [3.91, 10.163, 4.1], [9.407, 7.764, 10.493], [10.592, 8.632, 3.757], [1.531, 0.077, 10.469], [5.121, 8.329, 5.186], [6.69, 3.312, 4.077], [6.034, 4.597, 6.945], [5.222, 5.37, 4.844], [7.082, 9.096, 7.444], [10.585, 5.935, 2.117]]}}, "structure_relaxed_by_dft": {"cubic_cell_side_angstrom": 10.795, "positions_angstrom": {"B": [[2.38, 1.574, 5.47], [5.12, 8.211, 7.997], [7.85, 1.27, 0.755], [4.208, 3.874, 2.425]], "La": [[4.709, 0.795, 0.777], [1.995, 9.301, 7.114], [8.932, 2.797, 6.753], [1.407, 2.459, 1.787]], "N": [[4.883, 3.325, 7.493], [0.506, 5.288, 9.012], [7.352, 0.364, 10.455], [4.688, 4.107, 3.818], [0.513, 7.043, 6.677], [7.974, 6.964, 10.075], [5.015, 6.909, 4.161], [3.69, 10.121, 2.452], [8.772, 8.859, 7.041], [6.218, 8.702, 8.922], [4.629, 5.531, 6.44], [6.781, 10.776, 7.175], [7.239, 2.295, 8.659], [2.204, 5.931, 4.634], [0.258, 0.411, 0.741], [2.816, 7.446, 2.361], [10.575, 6.926, 3.619], [6.747, 4.515, 5.369], [8.33, 2.618, 3.66], [5.015, 1.015, 9.198], [3.863, 4.835, 1.329], [6.731, 5.198, 8.28], [3.765, 5.133, 9.237], [8.877, 4.335, 9.578], [1.229, 0.021, 8.816], [8.198, 0.143, 4.911], [5.135, 6.688, 10.576], [5.817, 3.579, 10.369], [3.362, 8.659, 4.921], [7.883, 0.397, 1.951], [2.216, 4.496, 7.07], [2.468, 2.882, 4.788], [3.939, 2.459, 2.374], [10.549, 7.868, 9.167], [3.75, 7.964, 8.338], [5.803, 8.173, 6.704], [10.723, 9.359, 5.224], [8.144, 2.654, 0.748], [0.192, 4.703, 5.69], [5.853, 1.869, 4.657], [3.369, 0.79, 4.793], [9.949, 0.704, 6.913], [2.282, 6.776, 10.625], [5.571, 9.902, 4.636], [10.766, 2.737, 8.266], [10.455, 6.81, 0.66]], "O": [[9.068, 9.228, 0.253], [6.582, 8.754, 0.852], [1.049, 9.384, 2.689], [1.711, 1.156, 6.574], [9.529, 9.304, 2.697], [10.283, 0.893, 3.173], [6.886, 4.225, 2.617], [2.571, 1.3, 0.107], [9.035, 6.229, 7.599], [0.312, 3.437, 0.19], [2.283, 9.481, 0.282], [9.522, 4.717, 2.247], [1.29, 5.245, 1.995]], "Si": [[0.522, 6.299, 5.053], [7.565, 3.328, 10.027], [8.631, 0.947, 3.464], [3.674, 6.836, 9.576], [0.513, 1.195, 7.81], [3.762, 4.629, 7.636], [2.621, 6.056, 1.374], [10.598, 10.458, 2.088], [9.886, 7.616, 7.557], [4.121, 2.324, 4.138], [9.448, 10.195, 5.998], [2.56, 9.079, 1.846], [5.447, 2.612, 8.887], [3.268, 7.154, 3.999], [8.135, 5.713, 8.868], [1.949, 4.353, 5.399], [6.644, 0.643, 8.824], [0.759, 5.301, 7.344], [10.564, 3.81, 9.545], [0.697, 6.639, 10.034], [7.711, 9.914, 0.786], [6.516, 0.351, 5.38], [4.809, 4.943, 10.618], [6.442, 7.723, 10.33], [8.34, 3.593, 2.217], [3.918, 10.165, 4.105], [9.411, 7.774, 10.491], [10.595, 8.638, 3.752], [1.524, 0.09, 10.465], [5.133, 8.323, 5.178], [6.679, 3.332, 4.084], [6.02, 4.606, 6.962], [5.225, 5.369, 4.859], [7.094, 9.078, 7.438], [10.585, 5.943, 2.117]]}}, "run_times": ["melt and quench on the learned potential PET-MAD-S 1.6 (with VASP's single points, to correct its pressure), 6 runs (100 to 102 atoms): 3,301 to 5,207 s each on 4 vCPUs (AMD EPYC, Intel Xeon).", "r²SCAN+rVV10 relaxation in VASP, 6 runs (100 to 102 atoms): 283 to 1,600 s each on 16 vCPUs (AMD EPYC).", "r²SCAN response to a field in VASP, 4 runs (100 to 102 atoms): 925 to 1,913 s each on 16 vCPUs (AMD EPYC, Intel Xeon).", "r²SCAN+rVV10 force constants in VASP, 4 runs (100 to 102 atoms): 464 to 553 s each on 16 vCPUs (AMD EPYC, Intel Xeon).", "r²SCAN+rVV10 elastic constants in VASP, 6 runs (100 to 102 atoms): 576 to 1,379 s each on 16 vCPUs (AMD EPYC, Intel Xeon).", "HSE06 levels in VASP, 4 runs (100 to 102 atoms): 123 to 154 s each on 16 vCPUs (AMD EPYC).", "r²SCAN optical spectrum in VASP, 4 runs (100 to 102 atoms): 387 to 840 s each on 16 vCPUs (AMD EPYC, Intel Xeon)."]}